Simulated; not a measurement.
{"formula": "Sr2ZnGa", "space_group": "P2_1/m", "property": "plasma frequency and Fermi velocity", "method": {"name": "r²SCAN", "program": "The DFT code and BoltzTraP2 26.3.1", "known_error": "In our tests on 28 metals, its plasma frequencies missed the measured ones by 13% in the median and were mostly too high, most of all in the magnets Fe and FeSn, at 1.7 and 2.6 times the measured."}, "notes": ["BoltzTraP2 interpolated the bands from 630 irreducible k-points. The sums over the Fermi surface are at 300 K, without spin–orbit coupling. The plasma frequency is Drude's, unscreened. All electrons are taken to have one mean free path λ, which isn't calculated. Correlations that make electrons heavier are left out."], "caution": "The crystal's structure or ground state is in some doubt; see the notes after the results.", "values": {"plasma_frequency_eV": 2.92, "rms_fermi_velocity_1e5_m_per_s": 4.24, "resistivity_times_mean_free_path_1e-16_ohm_m2": 25.9, "lowest_plasma_frequency_eV": 2.15, "highest_plasma_frequency_eV": 3.46, "resistivity_times_mean_free_path_along_best_axis_1e-16_ohm_m2": 18.1, "resistivity_times_mean_free_path_along_worst_axis_1e-16_ohm_m2": 45.0}, "structure": {"cell": {"a": 6.244, "b": 4.601, "c": 9.087, "beta": 107.91}, "sites": [["Sr", "2e", 0.2136, 0.25, 0.4315], ["Sr", "2e", 0.7156, 0.25, 0.9257], ["Zn", "2e", 0.6768, 0.25, 0.2734], ["Ga", "2e", 0.1611, 0.25, 0.7811]], "relaxed_in": "r²SCAN", "starting_structure": "a calculated one from the Alexandria database"}, "ground_state": {"method": "r²SCAN", "program": "dft", "energy_above_hull_meV_per_atom": 19, "magnetic_order": "none"}, "notes_on_the_results": {"notes": ["The plasma frequency is 3.46 eV along b, 3.00 at 13° from [101] and 2.15 at 9° from [10−1], with a root mean square of 2.92. On their own k-mesh, these sums have 0.56 states per eV and atom at the Fermi level.", "The resistivity times λ is 18.1 × 10⁻¹⁶ Ω m² along b, 26.2 at 14° from [101] and 45.0 at 8° from [10−1], with a harmonic mean of 25.9.", "The remaining notes are on the crystal's structure and ground state.", "Learned potentials relaxed some other structures of this formula and put them higher, and DFT didn't calculate them, so one may still be lower."]}, "run_times": {"this_property": ["r²SCAN single point with band energies, 5 runs (8 atoms, 200 k-points): from 11 s (bands at 92 k-points) to 17 s (bands at 320 k-points) on 16 vCPUs (AMD EPYC), summing to 75 s.", "BoltzTraP2, band interpolation and Boltzmann transport, 3 runs (8 atoms, 6 bands): from 2 s (92 irreducible k-points) to 4 s (630 irreducible k-points) on 4 vCPUs (Intel Xeon), summing to 9 s.", "Together these used 21 vCPU-minutes."]}}